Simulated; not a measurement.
{"formula": "MnZrF6", "space_group": "Fm-3m", "property": "magnetic ground state among collinear orders", "method": {"name": "r²SCAN+U (U = 1.7 eV on Mn)", "program": "dft", "known_error": "On oxides and halides with a U in our tests, it told rightly whether a magnet has a net moment or is an antiferromagnet in 158 of 184, missed measured ordered moments by 0.3 μB on average, and gave an order to 10 of 11 that really have none. Its competing phases and elements may have used one too. Put on one zero, their energies agreed within 0.13 meV per atom in nine of ten, but about one magnetic run in fifty ended in another state."}, "notes": ["The moments are spins alone, and a site's is that within a sphere whose radius is about 0.4 of its atom's shortest bond.", "In our tests on five chlorides and bromides, the gap in r²SCAN with a U was up to 1.5 eV too narrow. We have tested no fluoride, whose gap may be several eV too narrow."], "caution": "Some of these results are doubtful; see the notes after them.", "structure": {"cell": {"a": 8.249}, "sites": [["Mn", "4a", 0, 0, 0], ["Zr", "4b", 0.5, 0.5, 0.5], ["F", "24e", 0.2559, 0, 0]], "relaxed_in": "r²SCAN+U (U = 1.7 eV on Mn)", "starting_structure": "a calculated one from the Materials Project"}, "values": {"magnetic_order": "antiferromagnetic", "kind_of_order_is_decided_in_this_method": true, "net_moment_μB_per_formula_unit": 0.0, "site_moments_μB": {"Mn": [4.28, -4.28]}, "list_of_orders": [{"order": "the ground state's order (spins opposed in half of the Mn–Mn pairs at 5.83 Å)", "energy_meV_per_magnetic_atom": -1.0}, {"order": "spins opposed in 2/3 of the Mn–Mn pairs at 5.83 Å", "energy_meV_per_magnetic_atom": -0.4}, {"order": "parallel spins", "energy_meV_per_magnetic_atom": 0}]}, "ground_state": {"method": "r²SCAN+U", "program": "dft", "energy_above_hull_meV_per_atom": 17}, "notes_on_the_results": {"notes": ["By their coarse meshes of k-points, the list's energies can be several meV off.", "The crystal lies 17 meV per atom above another structure of this formula, one from our own calculations in space group C2/m.", "Spins are opposed in half of the Mn–Mn pairs at 5.83 Å and in all at 8.25 Å. The spins form alternating (111) layers, 4.8 Å apart.", "This is the lowest state found from three collinear starts. The list's distances and energies, per Mn, are from rougher runs with fewer k-points, on the structure relaxed from parallel spins. With the full k-points, and relaxed only where that promised a gain, this state lies 1.0 meV per Mn below parallel spins. Relaxing this order promised next to no gain, so its structure is the one to which the parallel start relaxed."]}}